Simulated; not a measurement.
{"formula": "Ca3Si8P14", "space_group": "P2_1/c", "property": "point defect", "of": {"defect": "Se on P's site", "site": ["P", "4e", 0.4088, 0.1031, 0.2876]}, "method": {"name": "HSE06 supercell at one k-point, with the atoms held where r²SCAN left them after a search in PBEsol, and corrected for its size", "program": "VASP 6.6.1, with our DFT code for the band gap and the permittivities, and pydefect 0.10.1 for the correction", "known_error": "Twenty donors' levels were 0.13 eV from measured ones on average, but the eight deeper than 0.1 eV were 0.3 off and the worst 1.2."}, "notes": ["Charges from +1 to −1 were calculated, in a supercell of 100 atoms whose images lie 12.5 Å apart. There, at one mean-value k-point, away from Γ, VASP relaxed eleven defect structures with PBEsol, and then, with r²SCAN, the best at each charge that the defect held. A relaxation stops, often at its first step in the second functional, once it is predicted to gain under 4 meV more in the first or 8 meV in the second, and that gain is counted. One that runs out of steps may have up to 50 meV left. The size correction (after Kumagai and Oba) uses a static permittivity of 13.0 to 14.6 by axis. Of three sites it is on the one that is lowest at a charge of +1, by 0.70 and 0.77 eV in PBEsol. Its other charges were started only there, and on another site its levels may differ. Of the seven sites that P has, only three were calculated.", "Only the nearest neighbours are listed, so longer bonds may be left out.", "The remaining notes are on the crystal's structure and ground state.", "The gap in r²SCAN is typically 20 to 30% too narrow, by our tests."], "structure": {"cell": {"a": 12.176, "b": 13.566, "c": 6.248, "beta": 90.85}, "sites": [["Ca", "2a", 0, 0, 0], ["Ca", "4e", 0.3322, 0.1542, 0.8254], ["Si", "4e", 0.0834, 0.1872, 0.4632], ["Si", "4e", 0.111, 0.6859, 0.0417], ["Si", "4e", 0.3476, 0.5467, 0.8833], ["Si", "4e", 0.3499, 0.6879, 0.3829], ["P", "4e", 0.141, 0.0537, 0.6422], ["P", "4e", 0.1458, 0.1786, 0.129], ["P", "4e", 0.1628, 0.5471, 0.8732], ["P", "4e", 0.167, 0.6736, 0.3871], ["P", "4e", 0.4088, 0.1031, 0.2876], ["P", "4e", 0.4174, 0.5535, 0.2241], ["P", "4e", 0.4244, 0.6795, 0.7165]], "relaxed_in": "r²SCAN", "starting_structure": "a calculated one from the Materials Project"}, "values": {"host_band_gap_eV": 1.53, "stable_charges": [1, -1], "further_charges_may_be_stable": true, "transition_levels": [{"charges": "+1/-1", "above_valence_band_eV": 1.13, "below_conduction_band_eV": 0.39}]}, "ground_state": {"method": "r²SCAN", "program": "our DFT code", "energy_above_hull_meV_per_atom": 0, "magnetic_order": "none"}, "notes_on_the_results": {"notes": ["VASP then ran HSE06 on three of the defect's structures and on the perfect cell, with the atoms held. Those are the states that were stable in r²SCAN or might become so, and the hybrid hasn't tested any other charge. The valence-band top is the perfect cell's highest level, moved by r²SCAN's step from its k-point to the true top, and the gap of 1.5 eV is HSE06's by our DFT code.", "As the Fermi level rises through the gap, the defect's charge goes from +1 to −1. (+1/−1) lies 1.13 eV above the valence-band top and 0.39 eV below the conduction-band bottom. It takes more than one electron at once, but there the charge 0 lies 0.01 eV higher, so near that a negative U isn't shown.", "Counting from the valence-band top, the study from r²SCAN's energies, in the same gap, has (+1/0) at 1.04 eV; (0/−1) at 1.14 eV.", "At a charge of +1, it has 1 P at 2.33 Å and 1 Si at 2.37 Å, where P had 1 P at 2.22 Å and 1 Si at 2.25 Å. At a charge of −1, it has 1 Si at 2.27 Å, where P had 1 P at 2.22 Å and 1 Si at 2.25 Å (of which 1 P is now 3.17 Å away), and lies 0.6 Å off the site."]}, "run_times": {"this_property": ["Our DFT code, r²SCAN single point (50 atoms, 12 k-points): 9 s on 16 vCPUs (AMD EPYC).", "Our DFT code, HSE06 single point with band energies (50 atoms, 6 k-points, bands at 4 k-points): 3.7 min on 32 vCPUs (AMD EPYC).", "Our DFT code, r²SCAN single point with band energies (50 atoms, 45 k-points, bands at 4 k-points): 20 s on 16 vCPUs (AMD EPYC).", "Our DFT code, r²SCAN DFPT Γ-point phonons, permittivity and Born charges with their ground state (50 atoms, 20 k-points, further k-points of its own for the field's response): 7.1 min on 16 vCPUs (AMD EPYC).", "pydefect, finite-size charge corrections, 12 runs: 1 to 3 s each on 4 vCPUs, summing to 24 s.", "Its runs, timed or not, include those on the perfect crystal, and the semilocal search for the defect's structures."]}}